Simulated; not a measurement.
{"formula": "TiGaGe", "space_group": "Cmcm", "property": "electric field gradients and quadrupole couplings", "method": {"name": "r²SCAN", "program": "dft", "known_error": "In our tests on 74 crystals, 83 quadrupole couplings of various elements lay typically 10% from the measured ones, and within 25% four times in five, though small ones can be far off."}, "notes": ["The gradients are for atoms at rest. Vzz is the tensor's principal value of largest size. A coupling is the size of eQVzz/h, for the isotope's tabulated quadrupole moment Q (Stone, IAEA, INDC(NDS)-0833, 2021)."], "caution": "Some of these results are doubtful; see the notes after them.", "structure": {"cell": {"a": 3.688, "b": 14.013, "c": 3.674}, "sites": [["Ti", "4c", 0, 0.0946, 0.25], ["Ga", "4c", 0, 0.7527, 0.25], ["Ge", "4c", 0, 0.4315, 0.25]], "relaxed_in": "r²SCAN", "starting_structure": "a calculated one from the Alexandria database"}, "values": {"sites": {"Ti": {"Vzz_1e21_V_per_m2": 0.53, "asymmetry": 0.91, "isotope": "49Ti", "quadrupole_coupling_size_MHz": 3.15, "highest_NQR_line_MHz": 0.614}, "Ga": {"Vzz_1e21_V_per_m2": 0.95, "asymmetry": 0.06, "Vzz_axis": "along a", "isotope": "69Ga", "quadrupole_coupling_size_MHz": 3.91, "highest_NQR_line_MHz": 1.96}, "Ge": {"Vzz_1e21_V_per_m2": 14.3, "asymmetry": 0.35, "isotope": "73Ge", "quadrupole_coupling_size_MHz": 67.7, "highest_NQR_line_MHz": 11.2}}}, "ground_state": {"method": "r²SCAN", "program": "dft", "energy_above_hull_meV_per_atom": 17, "magnetic_order": "none"}, "notes_on_the_results": {"notes": ["By Löwdin's projections, Ga's p orbital along the axis of Vzz holds 0.70 electrons, and the two across it 0.76 each on average. These counts move charge from anions to cations, so they compare only between sites with like neighbours, and to about 0.03 electron. In our tests an imbalance of under 0.2 electron followed the gradient poorly.", "At Ti and Ge, a coarser mesh of k-points may change the gradient by up to a quarter, or by 0.04 × 10²¹ V/m² where it is small.", "Where the asymmetry is near 1, Vzz's sign and axis say little."]}, "run_times": {"this_property": ["r²SCAN single point with electric field gradients (6 atoms, 3,960 k-points): 18 s on 16 vCPUs (AMD EPYC).", "r²SCAN single point with electric field gradients (6 atoms, 1,944 k-points): 26 s on 4 vCPUs (AMD EPYC).", "r²SCAN single point (6 atoms, 896 k-points): 25 s on 4 vCPUs (AMD EPYC).", "Together these used 8.2 vCPU-minutes."]}}